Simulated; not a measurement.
{"formula": "HfZn2", "space_group": "Fd-3m", "property": "surface energy and work function", "of": {"face": "(1 1 0)", "termination": "half a plane of Zn, with HfZn at 1.29 Å beneath it as cut"}, "method": {"name": "r²SCAN on a slab", "program": "dft", "known_error": "In our r²SCAN tests on four faces of Fe and Ni, work functions were 0.25 to 1.0 eV too low, and Fe's mean surface energy matched measurement; other magnets' are untested."}, "notes": ["The slab was started in the crystal's magnetic order, and no other was tried at the face.", "The surface stress is rough: in our test on one face of a metal, it went from 0.8 to 1.9 N/m with the mesh and the thickness.", "The moments are sizes, for each element's outermost atoms, however deep those lie. Each is within a sphere whose radius is about 0.4 of its atom's shortest bond, so a change in that bond at the face changes the value by that alone.", "The cut leaves half of one plane on each side, and a face that ends in a whole plane can have very different values.", "The cut breaks 37.3 Hf–Zn (3.02 Å), 16.0 Zn–Zn (2.58 Å) and 5.3 Hf–Hf (3.16 Å) bonds per nm², for the two new faces together.", "The slab is bare and stoichiometric. A learned potential (PET-OMat) chose its cut and starting positions, from which r²SCAN relaxed it. A reconstruction may have been missed, and no other thickness was tried.", "The values leave out spin–orbit coupling.", "The remaining notes are on the crystal's structure and ground state.", "r²SCAN can give a metal moments that are too large, or that the real one lacks, and can choose the wrong order."], "values": {"surface_energy_J_per_m2": 1.8, "work_function_eV": 4.31, "tensile_surface_stress_averaged_over_directions_N_per_m": 1.4, "outer_atoms_move_out_from_slab_middle_A": {"Zn": -0.12}, "moment_within_spheres_of_topmost_atoms_μB": {"Hf": 0.5}, "their_moment_within_spheres_in_the_crystal_μB": {"Hf": 0.61}}, "structure": {"origin_choice": 2, "cell": {"a": 7.287}, "sites": [["Hf", "8a", 0.125, 0.125, 0.125], ["Zn", "16d", 0.5, 0.5, 0.5]], "relaxed_in": "r²SCAN", "starting_structure": "a measured one from the Crystallography Open Database", "slab": {"atoms": 48, "thickness_A": 10.3, "surface_cell": {"a": 7.29, "b": 10.3, "gamma": 90.0}}}, "ground_state": {"method": "r²SCAN", "program": "dft", "energy_above_hull_meV_per_atom": 0, "magnetic_order": "ferromagnetic"}, "notes_on_the_results": {"notes": ["Another cut of this face gives 1.84 J/m², as the mean of its two sides."]}, "run_times": {"this_property": ["The learned potential PET-OMat, first guess at the structure, which DFT may not use (6 atoms): 11 s on 4 vCPUs (AMD EPYC).", "The learned potential PET-OMat, screening and relaxations of candidate slabs, 3 runs (at most 96 atoms): from 32 s (1 face) to 1.9 min (7 faces) on 16 vCPUs (AMD EPYC), summing to 3.0 min.", "r²SCAN relaxation in a fixed cell, 5 runs (spin-polarised, cell with vacuum): from 35 s (18 atoms, 49 k-points, 4 steps) to 2.6 min (48 atoms, 20 k-points, 4 steps) on 16 vCPUs (AMD EPYC), summing to 6.8 min.", "r²SCAN single point, 8 runs (spin-polarised): from 48 s (12 atoms, 1,152 k-points) to 4.1 min (48 atoms, 48 k-points, cell with vacuum) on 16 vCPUs (AMD EPYC), summing to 14 min.", "r²SCAN single point, 2 runs (6 atoms, spin-polarised): 2.4 min (1,936 k-points) and 2.8 min (2,178 k-points) on 4 vCPUs (AMD EPYC).", "Together these used 6.8 vCPU-hours.", "These runs were for 5 cuts of its faces together."]}}